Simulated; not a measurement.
{"step": "CH2C(C)CH* → CH2CC* + CH*", "face": "η₂-CuAl(001)", "about": "Part of a network of reactions for the thermal atomic layer deposition of CuAl on itself. The slab was cut from the crystal at rev-vdW-DF2's lattice (a = 12.064, b = 4.085, c = 6.914 Å), and is 11.3 Å thick, with its lowest 70% of atoms held and Al and Cu outermost. That cell is monoclinic, with β = 124.9°. In rev-vdW-DF2 it had the lowest surface energy of 43 endings of 6 low-index faces that aren't polar, each in its smallest cell, at chemical potentials midway between those of the film's equilibria with its two neighbouring solids. In rev-vdW-DF2's tests of this slab with Cl, CO and an adatom, a finer k-mesh than the energies' moved an energy of adsorption by up to 0.02 eV (1.6%), a wider cell (where the site was the same) by 0.01 eV (1.1%), and more held layers by 0.05 eV (3.6%), where the percentages are of those energies' mean size. The film is taken to be this form of the crystal, though it may grow in another, or be amorphous.", "method": "Plane-wave PAW DFT in our DFT code. rev-vdW-DF2 made the structures and vibrations, from starts that learned potentials proposed, and r²SCAN+rVV10, optB88-vdW and RPBE are single points on those structures. optB88-vdW is close kin to rev-vdW-DF2, so their agreement shows little, and RPBE has no dispersion, so it binds large fragments too weakly. A star marks what is adsorbed. Each fragment is alone in its cell on a clean face, where a film that grows is crowded and rough. Energies are electronic, with no zero-point energy unless they say so. The slab is Al60Cu55, with its lowest 80 atoms held, in a cell of 1.23 nm² by 30 Å, with a dipole correction. Its k-mesh is 2×2 shifted for structures and 3×3 shifted for energies, which are extrapolated from a Gaussian smearing of 0.2 eV. Each energy had a search for lower electronic states. rev-vdW-DF2's also tested for a magnet, and the other methods have spin only where it found one. Wavenumbers are with the slab held still, so by the reduced mass the stretch of a bond to one of its atoms is too low, by up to about half where that atom is much the lighter. Reactants and products are each at their lowest found, and apart, from runs that aren't among those timed here. Atoms count as bonded within 1.22 times the sum of their covalent radii plus 0.1 Å, and hollows of different stacking aren't told apart.", "search": "The learned potential PET-MAD began 18 scans and 40 guesses with the bonds half made, and refined the lowest, which it also tried at 24 other places. Another learned potential climbed from 32 copies of the lowest tops. DFT tried 2 of the lowest paths, and a lower one may exist. Moves between sites and conformers are taken to be faster than the step. One calculator jumped between all these structures, which is the likely cause of any warning on its trajectory's energy.", "known_errors": ["Against 15 barriers of small molecules on Ru, Rh, Ir and NiAl, derived from measurements (three are those of functionals that match molecular beams, one of them RPBE), the mean absolute error was 0.41 eV (46% of the mean size) in rev-vdW-DF2, 0.50 (55%) in r²SCAN+rVV10, 0.35 (39%) in optB88-vdW and 0.16 (18%) in RPBE. On average rev-vdW-DF2 put the 7 from the gas 0.56 eV (77%) too low, the 5 splittings on the surface 0.29 eV (31%) too low and the 3 recombinations 0.28 eV (22%) too high. In rev-vdW-DF2, 29 differences between them of over 0.2 eV (0.87 on average) were 58% off, and 86% had the right sign. So rev-vdW-DF2 missed our pass mark (0.2 eV and 25%, with differences under 50% off and 85% right in sign). RPBE met it. Trends between faces are barely tested. No measured case had a halogen, a precursor or a large ligand, or was on Mo or a silicide.", "A random 162 steps were searched again on PET-MAD alone, about three times as hard and from another seed. In rev-vdW-DF2 its top was over 0.1 eV lower (about 14% of a typical barrier) in 24, and that much higher in 11. Only 10 of the lower ones were converged saddles that lead to the products, and those were at most 0.5 eV lower.", "As a test of the program alone, VASP made r²SCAN+rVV10 single points on the same structures for 1099 steps of smaller fragments without spin. Its barriers differed from our DFT code's by a mean 0.004 eV (0.6% of their mean size), and by at most 0.03."], "outcome": "The top is a saddle that was converged on DFT's forces, with a negative curvature along its mode. DFT relaxations from its two sides gave the structures before and after it. Those could stop at 0.05 eV/Å, so either may be a shelf and no true minimum.", "top_above_the_reactants_eV": {"rev-vdW-DF2": 1.43, "r²SCAN+rVV10": 1.37, "optB88-vdW": 1.44, "RPBE": 1.53, "range": "0.16 eV, 11% of their mean size (0.07 eV without RPBE)"}, "reaction_energy_eV": {"rev-vdW-DF2": -0.13, "r²SCAN+rVV10": -0.28, "optB88-vdW": -0.14, "RPBE": -0.12, "range": "0.16 eV, 96% of their mean size (0.15 eV without RPBE)", "signs": "agree"}, "rates": {"about": "By transition-state theory, at kT/h over the highest in free energy of the top and the two sides, with no tunnelling, diffusion or count of equivalent paths. Where two fragments meet, a constant is per site, and is to be multiplied by both coverages. The adsorbate's atoms vibrate harmonically on a rigid slab, with imaginary modes and those under 50 cm⁻¹ raised to that, which understates the entropy of what is loosely bound.", "°C": [200, 300, 400], "forward": {"rev-vdW-DF2_zero_point_change_to_the_top_eV": -0.09, "rev-vdW-DF2_prefactor_over_the_top_at_300_°C_per_s": "7.0e+12", "log10_rate_constant_per_s": {"rev-vdW-DF2": [-1.4, 1.1, 2.9], "r²SCAN+rVV10": [-0.8, 1.6, 3.4], "optB88-vdW": [-1.6, 1.0, 2.8], "RPBE": [-2.6, 0.2, 2.1], "range": [1.8, 1.4, 1.3], "range_without_RPBE": [0.8, 0.6, 0.6]}}, "backward": {"rev-vdW-DF2_zero_point_change_to_the_top_eV": -0.02, "rev-vdW-DF2_prefactor_over_the_top_at_300_°C_per_s": "6.8e+12", "log10_rate_constant_per_s": {"rev-vdW-DF2": [-3.5, -0.6, 1.4], "r²SCAN+rVV10": [-4.4, -1.4, 0.8], "optB88-vdW": [-3.8, -0.9, 1.2], "RPBE": [-4.6, -1.5, 0.6], "range": [1.1, 0.9, 0.8], "range_without_RPBE": [0.9, 0.8, 0.6]}}}, "in_rev-vdW-DF2": {"apart": {"CH2C(C)CH*": "C to 2 Al and 2 Cu; C to 1 Al (×2)", "CH*": "C to 2 Al and 2 Cu", "CH2CC*": "C to 2 Al and 2 Cu; C to 2 Al; C to 1 Al"}, "along_the_path": {"before": {"eV_against_the_top_on_the_structures_mesh": -0.9, "parting_C2–C3_Å": 1.43, "bonded": "C to 2 Al and 1 Cu; C to 2 Al; C to 1 Al and 1 Cu; C to 1 Al"}, "top": {"eV_against_the_top_on_the_structures_mesh": 0.0, "parting_C2–C3_Å": 2.01, "bonded": "C to 2 Al and 1 Cu (×3); C to 1 Al"}, "after": {"eV_against_the_top_on_the_structures_mesh": -1.04, "parting_C2–C3_Å": 3.08, "bonded": "C to 2 Al and 1 Cu; C to 1 Al and 1 Cu; C to 2 Al and 2 Cu; C to 1 Al"}}, "at_the_top": {"bonds_to_the_slab_Å": {"C1–Al(s)": [1.97, 1.97], "C1–Cu(s)": [2.21], "C2–Cu(s)": [2.06], "C2–Al(s)": [2.45, 2.47], "C3–Al(s)": [2.01, 2.05], "C3–Cu(s)": [2.04], "C5–Al(s)": [2.07]}, "own_bonds_Å": {"C1–C2": 1.41, "C3–H4": 1.1, "C2–C5": 1.47, "C5–H6": 1.1, "C5–H7": 1.1}, "bader_charge_e": -3.43, "bader_charges_e": {"C1": -1.37, "C2": -0.25, "C3": -1.37, "H4": 0.05, "C5": -0.53, "H6": 0.02, "H7": 0.02}, "work_function_eV": {"clean": 4.09, "with_it": 4.01}, "d_band_centre_of_the_bonded_atoms_when_clean_eV": -3.59, "largest_move_of_a_slab_atom_Å": 0.66, "wavenumbers_cm-1": "373i 205 249 268 350 412 457 475 523 646 693 712 822 868 946 1036 1258 1390 2963 3000 3041", "structure_Å": "C1 0.00 0.00 0.84; C2 -0.11 -1.33 1.27; C3 -2.07 -1.74 1.18; H4 -2.28 -1.90 2.25; C5 0.92 -1.99 2.09; H6 1.44 -1.32 2.79; H7 0.65 -2.95 2.54; Cu(s) 0.28 -0.77 -1.22; Al(s) 1.41 1.21 0.19; Al(s) -1.92 0.11 0.41; Cu(s) -0.80 -2.71 -0.09; Al(s) 1.80 -2.52 0.29; Al(s) -3.27 -2.88 -0.02"}}, "run_times": ["a search for a fragment's poses with the learned potential PET-MAD (122 atoms): 1,383 s on 16 vCPUs (Intel Xeon).", "a search for a step's saddles with the learned potential PET-MAD (122 atoms): 1,042 s on 16 vCPUs (AMD EPYC).", "rev-vdW-DF2 search for a saddle and its ends in our DFT code, with the learned potential PET-MAD choosing the steps (122 atoms): 904 s on 16 vCPUs (AMD EPYC).", "rev-vdW-DF2 relaxation of a slab in our DFT code (115 atoms): 109 s on 16 vCPUs (Intel Xeon).", "rev-vdW-DF2 single point on a slab in our DFT code, with a search for lower electronic states, 3 runs (115 to 122 atoms): 36 to 2,227 s each on 16 vCPUs (AMD EPYC, Intel Xeon).", "r²SCAN+rVV10 single point on a slab in our DFT code, with a search for lower electronic states, 2 runs (115 to 122 atoms): 228 to 604 s each on 16 vCPUs (AMD EPYC, Intel Xeon).", "optB88-vdW single point on a slab in our DFT code, with a search for lower electronic states, 2 runs (115 to 122 atoms): 135 to 260 s each on 16 vCPUs (Intel Xeon).", "RPBE single point on a slab in our DFT code, with a search for lower electronic states, 2 runs (115 to 122 atoms): 73 to 85 s each on 16 vCPUs (AMD EPYC, Intel Xeon).", "searches for saddles and their ends with a learned potential, and not DFT (122 atoms): 23 s on one shared H100.", "rev-vdW-DF2 force constants of an adsorbate by finite differences in our DFT code, 2 runs (122 atoms): 1,169 to 1,438 s each on 16 vCPUs (Intel Xeon)."]}